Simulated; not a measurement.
{"formula": "BaZrO3", "space_group": "I4/mcm", "property": "Seebeck coefficient against doping and temperature", "of": {"carriers": "electrons"}, "method": {"name": "Boltzmann equation at a constant relaxation time, on r²SCAN's bands with spin–orbit coupling", "program": "The DFT code and BoltzTraP2 26.3.1"}, "notes": ["BoltzTraP2 interpolated the bands from 184 k-points that symmetry leaves distinct, and misses further points near the edges by about 1 meV.", "Each mass is that of one parabolic band with as many electrons and the same conductivity or Seebeck coefficient.", "The values without an axis are for grains of all orientations side by side.", "While one sign of carrier conducts, the coefficient depends on how the relaxation time changes with energy, and not on its length. The second set of values has scattering in proportion to the density of states, which in doped crystals missed measurements by more, nearly always falling short, and sometimes had the wrong sign.", "Doping only moves the Fermi level in the static crystal's bands, which is crude at 10²¹ per cm³. Phonon drag and polarons are left out, and whether the crystal can be so doped or so heated isn't calculated.", "The remaining notes are on the crystal's structure and ground state.", "The gap in r²SCAN is typically 20 to 30% too narrow, by our tests."], "caution": "Some of these results are doubtful; see the notes after them.", "values": {"net_doping_per_cm3": [1e+18, 1e+19, 1e+20, 1e+21], "seebeck_coefficient_microvolt_per_K": {"300 K": [-522, -327, -157, -51], "600 K": [-634, -437, -248, -98], "900 K": [-698, -500, -306, -136]}, "seebeck_coefficient_with_scattering_by_density_of_states_microvolt_per_K": {"300 K": [-445, -253, -99, -26], "600 K": [-558, -361, -180, -55], "900 K": [-623, -426, -236, -86]}, "seebeck_coefficient_by_axis_microvolt_per_K": {"a": {"300 K": [-524, -329, -158, -51], "600 K": [-636, -438, -249, -99], "900 K": [-698, -500, -306, -136]}, "c": {"300 K": [-518, -324, -155, -51], "600 K": [-632, -435, -246, -98], "900 K": [-696, -498, -304, -135]}}, "conductivity_over_relaxation_time_1e18_per_ohm_m_s": {"300 K": [0.046, 0.46, 4.5, 44], "600 K": [0.045, 0.45, 4.5, 44], "900 K": [0.044, 0.44, 4.4, 43]}, "conductivity_over_relaxation_time_by_axis_1e18_per_ohm_m_s": {"a": {"300 K": [0.045, 0.45, 4.5, 44], "600 K": [0.045, 0.45, 4.5, 44], "900 K": [0.044, 0.44, 4.4, 43]}, "c": {"300 K": [0.049, 0.48, 4.7, 45], "600 K": [0.046, 0.46, 4.6, 44], "900 K": [0.045, 0.45, 4.5, 43]}}, "fermi_level_above_the_conduction_band_bottom_eV": {"300 K": [-0.08, -0.02, 0.06, 0.25], "600 K": [-0.23, -0.12, 0.02, 0.23], "900 K": [-0.41, -0.23, -0.04, 0.21]}, "conductivity_mass_in_electron_masses": {"300 K": [0.61, 0.61, 0.62, 0.64], "600 K": [0.62, 0.62, 0.63, 0.64], "900 K": [0.64, 0.64, 0.64, 0.66]}, "seebeck_mass_in_electron_masses": {"300 K": [1.2, 1.3, 1.4, 1.7], "600 K": [1.5, 1.5, 1.5, 1.8], "900 K": [1.6, 1.6, 1.6, 1.8]}, "highest_power_factor_over_relaxation_time_1e10_W_per_m_K2_s": {"300 K": 13, "600 K": 42, "900 K": 79}, "doping_at_that_power_factor_per_cm3": {"300 K": 4e+20, "600 K": 9e+20, "900 K": 1e+21}, "seebeck_coefficient_at_that_power_factor_microvolt_per_K": {"300 K": -90, "600 K": -104, "900 K": -136}, "with_a_coefficient_of_at_least_100_microvolt_per_K": {"highest_power_factor_over_relaxation_time_1e10_W_per_m_K2_s": {"300 K": 13}, "doping_at_that_power_factor_per_cm3": {"300 K": 3e+20}, "seebeck_coefficient_at_that_power_factor_microvolt_per_K": {"300 K": -101}}, "gap_of_these_bands_eV": 3.71}, "structure": {"cell": {"a": 5.946, "c": 8.412}, "sites": [["Ba", "4b", 0, 0.5, 0.25], ["Zr", "4c", 0, 0, 0], ["O", "4a", 0, 0, 0.25], ["O", "8h", 0.2429, 0.7429, 0]], "relaxed_in": "r²SCAN", "starting_structure": "a calculated one from the Materials Project"}, "ground_state": {"method": "r²SCAN", "program": "dft", "energy_above_hull_meV_per_atom": 0, "magnetic_order": "none"}, "notes_on_the_results": {"notes": ["The bands have a gap of 3.71 eV, against a gap of 3.74 eV without spin–orbit coupling.", "Within 0.3 eV of their bottom, the conduction bands have minima at Γ (one valley, shared by 2 bands) and at Γ (one valley, 0.08 eV higher).", "The highest power factor is sought among the dopings of 10¹⁷ to 10²¹ per cm³ that give the coefficient the carriers' own sign, and leave the Fermi level within 0.5 eV of the gap. At 900 K it is still rising at one of those limits. At 300 K its coefficient is under 100 μV/K in size, so the carriers' own conduction of heat would leave a poor thermoelectric."], "on_the_method": {"known_error": "In our only tests with gaps over 1 eV in r²SCAN, on three oxides and TiCoSb, whose gaps reach 2.2 eV, it fell short of all 14 measured coefficients, typically by a third."}}, "run_times": {"this_property": ["r²SCAN+SOC single point with band energies, 3 runs (10 atoms, 75 k-points): from 7 s (bands at 30 k-points) to 18 s (bands at 120 k-points) on 16 vCPUs (AMD EPYC), summing to 35 s.", "BoltzTraP2, band interpolation and Boltzmann transport (10 atoms, 12 bands, 184 irreducible k-points): 7 s on 4 vCPUs (AMD EPYC).", "BoltzTraP2, band interpolation and search for valleys (10 atoms, 12 bands, 184 irreducible k-points): 4 s on 4 vCPUs (AMD EPYC).", "Together these used 10 vCPU-minutes."]}}